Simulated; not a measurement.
{"formula": "HfTiCu2Ge4", "space_group": "P4mm", "property": "Bader charges", "method": {"name": "r²SCAN, with Bader's analysis of the density", "program": "our DFT code", "known_error": "In our tests on over 100 crystals, our DFT code's and VASP's mean charges of an element differed by 0.01 e in the median, and by about 0.3 e at most, in perchlorates, where our DFT code's match a calculation with all the electrons."}, "notes": ["Sites are numbered by element in the order of the structure's list, and are given only where an element's atoms differ by 0.05 e or more.", "A Bader charge is not an oxidation state: in a salt it's usually smaller, and in an alloy it also counts how the atoms share the space.", "Our own script averages the atoms' charges, and gives any maximum of the density on a bond between two like atoms of a non-metal or metalloid to those atoms.", "Electrons between the atoms, as in an electride, count as an atom's unless the density has a maximum there.", "The values leave out spin–orbit coupling."], "values": {"mean_charges_e": {"Hf": 1.56, "Ti": 1.35, "Cu": -0.16, "Ge": -0.65}, "charges_of_unlike_sites_e": {"Ge1": -0.66, "Ge2": -0.84, "Ge3": -0.54}, "mean_basin_volumes_Å3": {"Hf": 13.9, "Ti": 10.6, "Cu": 12.6, "Ge": 18.5}}, "structure": {"cell": {"a": 3.723, "c": 8.948}, "sites": [["Hf", "1a", 0, 0, 0], ["Ti", "1b", 0.5, 0.5, 0.4712], ["Cu", "2c", 0.5, 0, 0.7283], ["Ge", "1a", 0, 0, 0.5486], ["Ge", "1b", 0.5, 0.5, 0.9084], ["Ge", "2c", 0.5, 0, 0.2435]], "relaxed_in": "r²SCAN", "starting_structure": "a calculated one from the Open Quantum Materials Database"}, "ground_state": {"method": "r²SCAN", "program": "our DFT code", "energy_above_hull_meV_per_atom": 14, "magnetic_order": "none"}, "run_times": {"this_property": ["Our DFT code, r²SCAN single point with Bader charges (8 atoms, 726 k-points): 37 s on 4 vCPUs (AMD EPYC)."]}}